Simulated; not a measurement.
{"formula": "PtSb2", "space_group": "Pa-3", "property": "the elastic constants, and the bulk, shear and Young's moduli", "method": {"name": "small strains, starting from the crystal as relaxed in PBE+D3", "program": "our DFT code", "run_in": "PBE+D3", "as_run": ["Our DFT code strained the relaxed crystal, in PBE+D3."], "in_general": "The cell is strained slightly along each independent direction, its atoms are relaxed, and the elastic constants are read from the stresses, in the ground state's own method and magnetic order. The moduli are Hill's means for a dense polycrystal at 0 K. They say how a perfect crystal gives at first, and nothing of when it yields or breaks. Our DFT code, VASP or ABINIT gives the forces and stresses, and our own scripts fit the constants to them. Outside our DFT code they also relax the atoms, and they correct VASP's stress for its cutoff."}, "notes": ["Our DFT code strained the relaxed crystal, in PBE+D3."], "structure": {"cell": {"a": 6.473}, "sites": [["Pt", "4a", 0, 0, 0], ["Sb", "8c", 0.3746, 0.3746, 0.3746]], "relaxed_in": "PBE+D3", "starting_structure": "a measured one from the Crystallography Open Database"}, "values": {"bulk_modulus_in_GPa": 118, "shear_modulus_in_GPa": 62, "Young's_modulus_in_GPa": 158}, "notes_on_the_results": {"notes": ["Elastic constants in GPa (atoms relaxed under strains of about 2%): C₁₁ = 233, C₁₂ = 60.3, C₄₄ = 49.1.", "A polycrystal, by Hill's mean: bulk modulus 118 GPa, shear modulus 61.7 GPa, Young's modulus 158 GPa, Poisson's ratio 0.28."]}, "run_times": {"this_calculation": ["Our DFT code, PBE+D3 relaxation in a fixed cell for the elastic constants, 2 runs (12 atoms, 11×11×11 k-mesh, 4 steps): 75 to 78 s each on 16 vCPUs (AMD EPYC)."]}}